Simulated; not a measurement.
{"formula": "CaBi2O3(TeO3)", "space_group": "R3", "property": "relaxed structure and formation energy", "method": {"name": "r²SCAN", "program": "dft", "known_error": "On oxides and halides in our tests, it missed measured formation enthalpies by 0.07 eV per atom and volumes by 1% on average. Its competing phases and elements may have used any of our builds. Put on one zero, their energies agreed within 0.13 meV per atom in nine of ten, but about one magnetic run in fifty ended in another state."}, "notes": ["A learned potential took the relaxation's first steps, and DFT finished it. No distortion of lower symmetry was looked for, except any that an order of spins or orbitals brings, so the crystal may be unstable against one.", "The values with spin–orbit coupling rest on a further run, with no atom moved. All the others leave it out. In our tests on four compounds of Pb, formation energies lay 0.12 eV per atom below measured enthalpies on average without the coupling, and 0.03 below with it.", "The hull is built from a list of measured and predicted phases of these elements, in the same method. Most of those were relaxed by a learned potential and then loosely by DFT, which in a few left the potential's cell as it was.", "Without spin–orbit coupling, which lowers free atoms of Tl, Pb, Bi and Po, the cohesive energy is too high.", "A label such as Bi1 counts that element's sites, in the structure's order.", "The formation energy is relative to fcc Ca, rhombohedral Bi, trigonal Te and O₂ molecules.", "Our list of phases has no other structure of this formula, so none was compared.", "With spin–orbit coupling a gap in r²SCAN is usually too narrow, so it needn't be nearer the real one than the gap without."], "values": {"formation_energy_eV_per_atom": -1.599, "energy_above_hull_meV_per_atom": 110, "cohesive_energy_eV_per_atom": 4.2, "band_gap_eV": 2.68, "gap_is_direct": false, "least_direct_gap_eV": 3.26, "density_g_per_cm3": 7.15, "volume_Å3_per_atom": 15.83, "magnetic_order": "none", "formation_energy_with_spin_orbit_eV_per_atom": -1.503, "band_gap_with_spin_orbit_eV": 2.07, "least_direct_gap_with_spin_orbit_eV": 2.6, "dimensions_of_bonding": 3, "is_polar": true, "nearest_neighbours_Å": {"Te–O": 1.95, "Bi–O": 2.18, "Ca–O": 2.37}, "neighbours": {"Ca": "6 O (3 at 2.37 and 3 at 2.40 Å)", "Bi1": "6 O (3 at 2.18 and 3 at 2.63 Å) [BiO₃ trigonal pyramid]", "Bi2": "6 O (3 at 2.29 and 3 at 2.56 Å)", "Te": "6 O (3 at 1.95 and 3 at 2.56 Å) [TeO₃ trigonal pyramid]", "O1": "1 Te at 1.95 Å, 1 Ca at 2.37 Å and 2 Bi at 2.56 and 2.63 Å", "O2": "2 Bi at 2.18 and 2.29 Å, 1 Ca at 2.40 Å and 1 Te at 2.56 Å"}, "shortest_distances_of_other_pairs_Å": {"Ca–Bi": 3.18}, "lowest_mixture_of_other_formulas": [{"formula": "Bi2O3", "space_group": "P2_1/c", "share_of_atoms": 0.5, "formation_energy_eV_per_atom": -1.284, "structure_is_from": "the Materials Project"}, {"formula": "CaTeO3", "space_group": "P4_3", "share_of_atoms": 0.5, "formation_energy_eV_per_atom": -2.134}], "energy_above_that_mixture_meV_per_atom": 110}, "structure": {"cell": {"a": 6.134, "c": 14.572}, "sites": [["Ca", "3a", 0, 0, 0], ["Bi", "3a", 0, 0, 0.2179], ["Bi", "3a", 0, 0, 0.7398], ["Te", "3a", 0, 0, 0.5196], ["O", "9b", 0.0459, 0.7728, 0.6001], ["O", "9b", 0.0776, 0.3887, 0.7865]], "relaxed_in": "r²SCAN", "before_relaxation": {"source": "a calculated one from the Alexandria database", "space_group": "R3", "cell": {"a": 6.149, "c": 14.974}, "sites": [["Ca", "3a", 0, 0, 0], ["Bi", "3a", 0, 0, 0.2147], ["Bi", "3a", 0, 0, 0.7356], ["Te", "3a", 0, 0, 0.5202], ["O", "9b", 0.039, 0.7655, 0.6013], ["O", "9b", 0.0671, 0.3873, 0.7837]]}}, "notes_on_the_results": {"notes": ["Through its 6 O, Ca shares a face with 1 Bi, edges with 3 Bi, and corners with 3 Bi and 6 Te. Through its 6 O, Bi1 shares a face with 1 Ca, edges with 3 Te, and corners with 3 Ca and 6 Bi (Bi–O–Bi 119 to 135°). Through its 6 O, Bi2 shares a face with 1 Te, edges with 3 Ca, and corners with 6 Bi (Bi–O–Bi 119 to 135°) and 3 Te. Through its 6 O, Te shares a face with 1 Bi, edges with 3 Bi, and corners with 6 Ca and 3 Bi.", "No moments survive from a start with parallel spins.", "The band gap is indirect, from Γ to a point near k = (0.69, −0.38, 0.18). The least direct gap lies at a point near k = (0.54, −0.43, 1). Here k is in the reciprocal axes of the conventional cell.", "Without spin–orbit coupling, a wide gap in r²SCAN of an oxide of Bi is typically within about 10% of the measured edge of absorption."]}, "run_times": {"relaxation_and_ground_state": ["The learned potential PET-MAD, first guess at the structure, which DFT may not use (10 atoms): 15 s on 4 vCPUs (Intel Xeon).", "r²SCAN single point, 2 runs (10 atoms): 6 s (50 k-points) and 11 s (4×4×4 k-mesh, spin-polarised) on 4 vCPUs (AMD EPYC).", "r²SCAN relaxation, 2 runs (10 atoms, 4×4×4 k-mesh): 6 s (2 steps) and 16 s (10 steps) on 4 vCPUs (AMD EPYC).", "r²SCAN relaxation (10 atoms, 6×6×6 k-mesh, 2 steps): 7 s on 16 vCPUs (AMD EPYC).", "r²SCAN single point with band energies, 3 runs (10 atoms, 4×4×4 k-mesh): from 9 s (bands at 15 k-points) to 19 s (bands at 81 k-points) on 4 vCPUs (AMD EPYC), summing to 42 s.", "r²SCAN+SOC single point with band energies, 2 runs (10 atoms, 50 k-points): 9 s (bands at 12 k-points) and 11 s (with a search for the band edges over many further k-points) on 16 vCPUs (AMD EPYC).", "Together these used 14 vCPU-minutes."]}}